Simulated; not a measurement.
{"series": "Interstitial H at the dislocations of GaSb", "what_changes": "the dislocation", "about": "These values are gathered from the members' own records, and the series may have further members that aren't given here. A pair of members is compared in the methods that have both. The methods disagree on it if two put it in opposite orders, each by more than any stated margin, and it's otherwise too close to tell if one is within that margin. Signs are counted likewise. A percentage is null where the mean size is within the margin. Agreement between methods doesn't show that they're right.", "quantities": [{"quantity": "the binding energy at the best place found, with the Fermi level at mid-gap unless a note says otherwise, in eV (positive for attraction)", "methods_and_checks": ["Plane-wave PAW DFT, on periodic arrays of dislocations 1 to 4 nm apart. r²SCAN relaxed the structures, and the other methods are single points. This kind of calculation missed its small check against measurements. In Si, r²SCAN binds neutral O 44% and neutral B 90% more strongly than measured, and neutral Au 53% more weakly, though measurements average over sites. A weaker check of sites, mostly against images of nitride alloys, passed with 9 of 10: in eight cases in GaN, AlN and diamond (four from one experiment) r²SCAN puts the solute on the observed side of the core, as its size alone would, and in GaN it picks the dislocation that gathers more Al, but not the one that gathers more Mg. Binding energies in other hosts, and the charge levels, are unchecked."], "members": [{"member": "90° Shockley partial (Ga core; double period)", "note": "Its charge is +1 at the core and +1 in the perfect crystal. Its record lists doubts.", "r²SCAN": 1.28, "HSE06": 1.31, "dielectric-dependent r²SCAN hybrid": 1.32}, {"member": "90° Shockley partial (Sb core; double period)", "note": "Its charge is −1 at the core and +1 in the perfect crystal. In r²SCAN the clean cell would itself take up charge at that Fermi level, so the neutral line isn't the true reference there. Its record lists other doubts.", "r²SCAN": 0.99, "HSE06": 0.99, "dielectric-dependent r²SCAN hybrid": 1.03}, {"member": "30° Shockley partial (Ga core)", "note": "Its charge is +1 at the core and +1 in the perfect crystal. Its record lists doubts.", "r²SCAN": 1.31, "HSE06": 1.33, "dielectric-dependent r²SCAN hybrid": 1.35}, {"member": "30° Shockley partial (Sb core)", "note": "Its charge is −1 at the core and +1 in the perfect crystal. Its record lists doubts.", "r²SCAN": 0.95, "HSE06": 0.94, "dielectric-dependent r²SCAN hybrid": 0.99}], "agreement": {"margin": 0.03, "all methods": {"on_each_member's_sign": {"agree": 4, "disagree": 0}, "on_each_pair's_order": {"agree": 5, "disagree": 0, "too_close_to_tell": 1}}, "HSE06 against r²SCAN": {"on_each_member's_sign": {"agree": 4, "disagree": 0}, "on_each_pair's_order": {"agree": 5, "disagree": 0, "too_close_to_tell": 1}, "mean_difference": 0.01, "mean_absolute_difference_as_percent_of_the_mean_size": 1.3, "mean_absolute_difference_in_changes_between_members_as_percent_of_their_mean_size": 10.2}, "dielectric-dependent r²SCAN hybrid against r²SCAN": {"on_each_member's_sign": {"agree": 4, "disagree": 0}, "on_each_pair's_order": {"agree": 5, "disagree": 0, "too_close_to_tell": 1}, "mean_difference": 0.04, "mean_absolute_difference_as_percent_of_the_mean_size": 3.5, "mean_absolute_difference_in_changes_between_members_as_percent_of_their_mean_size": 0.0}}}]}